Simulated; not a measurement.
{"series": "H2O* → OH* + H* on Ru(0001)", "what_changes": "the layer that covers the face", "about": "These values are gathered from the members' own records, and the series may have further members that aren't given here. A pair of members is compared in the methods that have both. The methods disagree on it if two put it in opposite orders, each by more than any stated margin, and it's otherwise too close to tell if one is within that margin. Signs are counted likewise. A percentage is null where the mean size is within the margin. Agreement between methods doesn't show that they're right.", "quantities": [{"quantity": "the top above the free molecule, in eV", "methods_and_checks": ["Plane-wave PAW DFT. rev-vdW-DF2 made the structures and vibrations, from starts that learned potentials proposed, and r²SCAN+rVV10, optB88-vdW and RPBE are single points on those structures. optB88-vdW is close kin to rev-vdW-DF2, so their agreement shows little. RPBE has no dispersion, so it binds large fragments too weakly, to the slab and to each other. A star marks what is adsorbed. Energies are electronic, with no zero-point energy unless they say so. PET-MAD ran with D3 dispersion. A covered cell keeps its whole layer, and no barrier to getting through that is counted. Against 15 barriers of small molecules on Ru, Rh, Ir and NiAl, derived from measurements (three are those of functionals that match molecular beams, one of them RPBE), the mean absolute error was 0.41 eV (46% of the mean size) in rev-vdW-DF2, 0.50 (55%) in r²SCAN+rVV10, 0.35 (39%) in optB88-vdW and 0.16 (18%) in RPBE. On average rev-vdW-DF2 put the 7 from the gas 0.56 eV (77%) too low, the 5 splittings on the surface 0.29 eV (31%) too low and the 3 recombinations 0.28 eV (22%) too high. In rev-vdW-DF2, 29 differences between them of over 0.2 eV (0.87 on average) were 58% off, and 86% had the right sign. So rev-vdW-DF2 missed our pass mark (0.2 eV and 25%, with differences under 50% off and 85% right in sign). RPBE met it. Trends between faces are barely tested. No measured case had a halogen, a precursor or a large ligand, or was on Mo or a silicide. That check is of clean faces. Among spectators only two values were checked, water's binding among O on Ru and CO's barrier to burning among O on Rh (with 0.44 of a layer, against the measured 0.5), and the mean absolute error was 0.18 eV (20% of the mean size) in rev-vdW-DF2, 0.33 (37%) in r²SCAN+rVV10, 0.18 (21%) in optB88-vdW and 0.27 (30%) in RPBE. These are too few for a pass."], "members": [{"member": "none", "rev-vdW-DF2": 0.2, "r²SCAN+rVV10": 0.12, "optB88-vdW": 0.23, "RPBE": 0.72}, {"member": "cymene*, 1 in the cell, or 0.6 a nm² (cymene is p-cymene, C10H14)", "note": "Its own record lists doubts.", "rev-vdW-DF2": 0.07, "r²SCAN+rVV10": -0.01, "optB88-vdW": 0.1, "RPBE": 0.65}, {"member": "PhEt*, 2 in the cell, or 1.3 a nm² (PhEt is ethylbenzene, C8H10)", "note": "Its own record lists doubts.", "rev-vdW-DF2": 0.04, "r²SCAN+rVV10": -0.04, "optB88-vdW": 0.07, "RPBE": 0.63}, {"member": "cod*, 2 in the cell, or 1.3 a nm² (cod is 1,5-cyclooctadiene, C8H12)", "note": "Its own record lists doubts.", "rev-vdW-DF2": 0.13, "r²SCAN+rVV10": 0.08, "optB88-vdW": 0.23, "RPBE": 0.66}, {"member": "dmbd*, 2 in the cell, or 1.3 a nm² (dmbd is 2,3-dimethylbutadiene, C6H10)", "note": "Its own record lists doubts.", "rev-vdW-DF2": 0.1, "r²SCAN+rVV10": 0.05, "optB88-vdW": 0.2, "RPBE": 0.6}, {"member": "dmpd*, 2 in the cell, or 1.3 a nm² (dmpd is 2,4-dimethylpentadienyl, C7H11)", "note": "Its own record lists doubts.", "rev-vdW-DF2": 0.12, "r²SCAN+rVV10": 0.02, "optB88-vdW": 0.17, "RPBE": 0.66}, {"member": "hfac*, 2 in the cell, or 1.3 a nm² (hfac is hexafluoroacetylacetonate, C5HO2F6)", "note": "Its own record lists doubts.", "rev-vdW-DF2": 0.17, "r²SCAN+rVV10": 0.1, "optB88-vdW": 0.19, "RPBE": 0.77}, {"member": "(Cp)*, 3 in the cell, or 1.9 a nm² (Cp is cyclopentadienyl, C5H5)", "note": "Its own record lists doubts.", "rev-vdW-DF2": 0.11, "r²SCAN+rVV10": -0.01, "optB88-vdW": 0.15, "RPBE": 0.74}, {"member": "(EtCp)*, 3 in the cell, or 1.9 a nm² (EtCp is ethylcyclopentadienyl, C7H9)", "note": "Its own record lists doubts.", "rev-vdW-DF2": 0.12, "r²SCAN+rVV10": 0.03, "optB88-vdW": 0.13, "RPBE": 0.88}, {"member": "(MeCp)*, 3 in the cell, or 1.9 a nm² (MeCp is methylcyclopentadienyl, C6H7)", "note": "Its own record lists doubts.", "rev-vdW-DF2": 0.12, "r²SCAN+rVV10": 0.03, "optB88-vdW": 0.14, "RPBE": 0.7}, {"member": "chd*, 3 in the cell, or 1.9 a nm² (chd is 1,3-cyclohexadiene, C6H8)", "note": "Its own record lists doubts.", "rev-vdW-DF2": 0.08, "r²SCAN+rVV10": -0.01, "optB88-vdW": 0.12, "RPBE": 0.67}, {"member": "CH2CHCHCH2*, 2 in the cell, or 2.0 a nm²", "note": "Its own record lists doubts.", "rev-vdW-DF2": 0.16, "r²SCAN+rVV10": 0.09, "optB88-vdW": 0.17, "RPBE": 0.74}, {"member": "acac*, 4 in the cell, or 2.5 a nm² (acac is acetylacetonate, C5H7O2)", "note": "Its own record lists doubts.", "rev-vdW-DF2": -0.04, "r²SCAN+rVV10": 0.01, "optB88-vdW": 0.05, "RPBE": 0.65}, {"member": "CH2CHCH2*, 3 in the cell, or 2.9 a nm²", "note": "Its own record lists doubts.", "rev-vdW-DF2": 0.14, "r²SCAN+rVV10": 0.04, "optB88-vdW": 0.2, "RPBE": 0.83}, {"member": "PF3*, 3 in the cell, or 2.9 a nm²", "note": "Its own record lists doubts.", "rev-vdW-DF2": 0.18, "r²SCAN+rVV10": 0.08, "optB88-vdW": 0.21, "RPBE": 0.83}, {"member": "tmm*, 3 in the cell, or 2.9 a nm² (tmm is trimethylenemethane, C4H6)", "rev-vdW-DF2": 0.38, "r²SCAN+rVV10": 0.26, "optB88-vdW": 0.45, "RPBE": 1.21}, {"member": "Me-amd*, 5 in the cell, or 3.1 a nm² (Me-amd is N,N'-dimethylacetamidinate, C4H9N2)", "note": "Its own record lists doubts.", "rev-vdW-DF2": -0.01, "r²SCAN+rVV10": -0.09, "optB88-vdW": -0.02, "RPBE": 0.62}, {"member": "C2H5*, 6 in the cell, or 5.9 a nm²", "rev-vdW-DF2": 0.44, "r²SCAN+rVV10": 0.35, "optB88-vdW": 0.46, "RPBE": 1.12}, {"member": "CH3*, 7 in the cell, or 6.9 a nm²", "note": "Its own record lists doubts.", "rev-vdW-DF2": 0.19, "r²SCAN+rVV10": 0.13, "optB88-vdW": 0.17, "RPBE": 0.8}, {"member": "Cl*, 7 in the cell, or 6.9 a nm²", "rev-vdW-DF2": 0.58, "r²SCAN+rVV10": 0.52, "optB88-vdW": 0.62, "RPBE": 1.28}, {"member": "O*, 8 in the cell, or 7.9 a nm²", "rev-vdW-DF2": 0.35, "r²SCAN+rVV10": 0.3, "optB88-vdW": 0.39, "RPBE": 0.88}, {"member": "CO*, 10 in the cell, or 9.8 a nm²", "note": "Its own record lists doubts.", "rev-vdW-DF2": 0.28, "r²SCAN+rVV10": 0.24, "optB88-vdW": 0.32, "RPBE": 1.16}, {"member": "F*, 12 in the cell, or 11.8 a nm²", "note": "Its own record lists doubts.", "rev-vdW-DF2": 0.85, "r²SCAN+rVV10": 1.01, "optB88-vdW": 0.93, "RPBE": 1.56}, {"member": "O*, 12 in the cell, or 11.8 a nm²", "note": "Its own record lists doubts.", "rev-vdW-DF2": 0.4, "r²SCAN+rVV10": 0.31, "optB88-vdW": 0.43, "RPBE": 0.96}], "agreement": {"margin": 0.05, "all methods but RPBE": {"on_each_member's_sign": {"agree": 13, "disagree": 0, "too_close_to_tell": 11}, "on_each_pair's_order": {"agree": 178, "disagree": 1, "too_close_to_tell": 97}}, "all methods": {"on_each_member's_sign": {"agree": 13, "disagree": 1, "too_close_to_tell": 10}, "on_each_pair's_order": {"agree": 158, "disagree": 18, "too_close_to_tell": 100}}, "r²SCAN+rVV10 against rev-vdW-DF2": {"on_each_member's_sign": {"agree": 13, "disagree": 0, "too_close_to_tell": 11}, "on_each_pair's_order": {"agree": 190, "disagree": 0, "too_close_to_tell": 86}, "mean_difference": -0.0646, "mean_absolute_difference_as_percent_of_the_mean_size": 37.5, "mean_absolute_difference_in_changes_between_members_as_percent_of_their_mean_size": 24.6}, "optB88-vdW against rev-vdW-DF2": {"on_each_member's_sign": {"agree": 21, "disagree": 0, "too_close_to_tell": 3}, "on_each_pair's_order": {"agree": 192, "disagree": 1, "too_close_to_tell": 83}, "mean_difference": 0.0396, "mean_absolute_difference_as_percent_of_the_mean_size": 19.2, "mean_absolute_difference_in_changes_between_members_as_percent_of_their_mean_size": 16.8}, "RPBE against rev-vdW-DF2": {"on_each_member's_sign": {"agree": 21, "disagree": 0, "too_close_to_tell": 3}, "on_each_pair's_order": {"agree": 179, "disagree": 6, "too_close_to_tell": 91}, "mean_difference": 0.632, "mean_absolute_difference_as_percent_of_the_mean_size": 288.2, "mean_absolute_difference_in_changes_between_members_as_percent_of_their_mean_size": 51.8}}}]}